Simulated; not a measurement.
{"formula": "ZrNbNiSi2", "space_group": "C2/m", "property": "Bader charges", "method": {"name": "r²SCAN, with Bader's analysis of the density", "program": "our DFT code", "known_error": "In our tests on over 100 crystals, our DFT code's and VASP's mean charges of an element differed by 0.01 e in the median, and by about 0.3 e at most, in perchlorates, where our DFT code's match a calculation with all the electrons."}, "notes": ["Sites are numbered by element in the order of the structure's list, and are given only where an element's atoms differ by 0.05 e or more.", "A Bader charge is not an oxidation state: in a salt it's usually smaller, and in an alloy it also counts how the atoms share the space.", "Our own script averages the atoms' charges, and gives any maximum of the density on a bond between two like atoms of a non-metal or metalloid to those atoms.", "Electrons between the atoms, as in an electride, count as an atom's unless the density has a maximum there."], "structure": {"cell": {"a": 9.91, "b": 3.688, "c": 9.301, "beta": 117.66}, "sites": [["Zr", "4i", 0.1967, 0, 0.1094], ["Nb", "4i", 0.0121, 0, 0.6748], ["Ni", "4i", 0.2846, 0, 0.6416], ["Si", "4i", 0.361, 0, 0.4409], ["Si", "4i", 0.4839, 0, 0.1217]], "relaxed_in": "r²SCAN", "starting_structure": "a calculated one from the Open Quantum Materials Database"}, "values": {"mean_charges_e": {"Zr": 1.42, "Nb": 0.96, "Ni": -0.78, "Si": -0.8}, "charges_of_unlike_sites_e": {"Si1": -0.41, "Si2": -1.18}, "mean_basin_volumes_Å3": {"Zr": 14.4, "Nb": 14.9, "Ni": 13.4, "Si": 16.3}}, "ground_state": {"method": "r²SCAN", "program": "our DFT code", "energy_above_hull_meV_per_atom": 43, "magnetic_order": "none"}, "run_times": {"this_property": ["Our DFT code, r²SCAN single point with Bader charges (10 atoms, 588 k-points): 18 s on 16 vCPUs (AMD EPYC)."]}}